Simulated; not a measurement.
{"formula": "In2Se3", "space_group": "Imm2", "property": "quasiparticle band gap", "method": {"name": "G₀W₀ from r²SCAN, without phonons or spin–orbit coupling, but for the values that name the coupling", "program": "dft", "known_error": "In our tests on 16 semiconductors with heavy atoms, none an oxide, G₀W₀ from r²SCAN missed the measured band gap by 0.2 eV on average without spin–orbit coupling, and by 0.13 with it."}, "notes": ["For the gap with spin–orbit coupling, each band edge is moved as the coupling moves it in r²SCAN.", "The DFT code gives the quasiparticle levels, and our own scripts extrapolate them in plane waves and k-points and interpolate them onto a denser mesh of k-points.", "Coordinates of k are in the reciprocal axes of the conventional cell."], "caution": "Some of these results are doubtful; see the notes after them.", "structure": {"cell": {"a": 4.084, "b": 12.31, "c": 5.777}, "sites": [["In", "4d", 0, 0.1584, 0], ["Se", "2a", 0, 0, 0.2767], ["Se", "4d", 0, 0.3473, 0.2102]], "relaxed_in": "r²SCAN+rVV10", "starting_structure": "a guess, made by putting other elements into another crystal's structure, and relaxing or resizing it with learned potentials"}, "values": {"band_gap_eV": 1.41, "gap_type": "indirect, but nearly direct", "valence_top_at": "zone-boundary point k = (0, 1, 0)", "conduction_bottom_at": "Γ", "least_direct_gap_eV": 1.46, "least_direct_gap_at": "Γ", "numerical_error_eV": 0.07, "quasiparticle_weight_at_valence_top": 0.74, "quasiparticle_weight_at_conduction_bottom": 0.78, "gap_between_the_same_states_in_r²SCAN_eV": 0.67, "gap_between_the_same_states_with_bare_exchange_eV": 6.6, "band_gap_with_spin_orbit_eV": 1.41, "least_direct_gap_with_spin_orbit_eV": 1.44}, "measured": ["Measured on In2Se3 (phase not stated): band gap 1.25 eV (298 K).", "Measured on In2Se3 (α): band gap 1.2 eV.", "Measured on In2Se3 (alpha, layered rhombohedral (3R), R3m): band gap 1.4 eV (photoluminescence).", "Measured on In2Se3 (phase not stated): smallest direct gap 1.42 eV (direct)."], "ground_state": {"method": "r²SCAN+rVV10", "program": "dft", "energy_above_hull_meV_per_atom": 14, "band_gap_eV": 0.63, "magnetic_order": "none"}, "notes_on_the_results": {"notes": ["G₀W₀ starts from r²SCAN without rVV10, whose gap on this structure is 0.67 eV.", "Other k-points, in another valley or along a flat band, lie so near an edge in energy that whether the gap is direct is too close to tell. Taken at face value, the valence band is 0.02 eV lower at a point near k = (0, 0.5, 0) than at the zone-boundary point k = (0, 1, 0).", "On 72 k-points, with the screening and the empty bands cut off at 100 eV, G₀W₀'s gap is an unconverged 1.32 eV. Extrapolating the mesh, from 48 and 72 points, changes that by +0.05 eV. Extrapolating the basis, by runs with harder PAW files and cutoffs of up to 260 eV on a coarser mesh, and by a remainder that is fitted to higher cutoffs in small cells, changes it by +0.04 eV. The numerical error is about ±0.07 eV, mostly from the basis.", "Spin–orbit coupling changes r²SCAN's gap by under 0.02 eV.", "The remaining notes are on the crystal's structure and ground state.", "The crystal lies 14 meV per atom above another structure of this formula, one built by analogy with a form of In₂S₃, in space group I4_1/amd.", "Another structure of this formula, a measured one (COD 2106380) in space group P6_1, lies 10 meV per atom below the crystal."]}, "run_times": {"this_property": ["G₀W₀@r²SCAN quasiparticle energies with their ground state, 5 runs (5 atoms): from 8 s (2×2×2 k-mesh, 367 bands, 100 eV screening cutoff) to 58 s (2×2×2 k-mesh, 1,427 bands, 260 eV screening cutoff) on 4 vCPUs (AMD EPYC), summing to 2.1 min.", "G₀W₀@r²SCAN quasiparticle energies with their ground state (5 atoms, 72 k-points, 367 bands, 100 eV screening cutoff): 20 s on 16 vCPUs (AMD EPYC).", "r²SCAN+rVV10 single point with band energies (5 atoms, 144 k-points, bands at 23 k-points): 11 s on 4 vCPUs (AMD EPYC).", "r²SCAN single point, 2 runs (5 atoms): 4 s (64 k-points) and 12 s (243 k-points) on 4 vCPUs.", "r²SCAN single point with band energies, 2 runs (5 atoms, 144 k-points): 8 s (bands at 8 k-points) and 21 s (bands at 163 k-points) on 4 vCPUs.", "r²SCAN+SOC single point with band energies (5 atoms, 120 k-points, with a search for the band edges over many further k-points): 10 s on 16 vCPUs (AMD EPYC).", "Together these used 20 vCPU-minutes."]}}